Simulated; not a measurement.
{"formula": "Ba2UCd2As4", "space_group": "C2/m", "property": "electric field gradients and quadrupole couplings", "method": {"name": "r²SCAN+rVV10", "program": "dft", "known_error": "In our tests on 74 crystals, none a known magnet or with a U, 83 quadrupole couplings lay typically 10% from the measured ones, but small ones can be far off, and in four salts with nearly degenerate d orbitals Fe's Mössbauer splittings were mostly 1.6 to 3 times too large."}, "notes": ["The gradients are for atoms at rest. Vzz is the tensor's principal value of largest size. A coupling is the size of eQVzz/h, for the isotope's tabulated quadrupole moment Q (Stone, IAEA, INDC(NDS)-0833, 2021). A site's number counts its element's sites in the structure's order.", "Spin–orbit coupling is left out, which can move the gradients at and beside U. In our tests it moved some heavy elements' by next to nothing, and Bi's in Bi₂Se₃ by over half.", "The gradients are those of the magnetic state, whose order, uneven filling of the orbitals or slight distortion can give a site a gradient or an asymmetry that the structure's symmetry forbids. Where it makes a site's atoms differ, the largest is given. An NQR line leaves out the hyperfine field of that order, which would split it.", "The remaining notes are on the crystal's structure and ground state.", "A partly filled 5f shell has several states in r²SCAN, and a calculation can end in one that is up to 0.1 eV per atom above the lowest, with another gap and another ranking of the magnetic orders. In our tests, r²SCAN's volumes for metals with moments on uranium ran from 4% too small to 7% too large.", "DFT can miss strong correlation in the 5f bands of uranium, so the real states at the Fermi level may be quite different.", "r²SCAN+rVV10 can give a metal moments that are too large, or that the real one lacks, and can choose the wrong order."], "caution": "Some of these results are doubtful; see the notes after them.", "values": {"sites": {"Ba": {"Vzz_1e21_V_per_m2": -2.08, "asymmetry": 0.21, "isotope": "137Ba", "quadrupole_coupling_size_MHz": 11.9, "highest_NQR_line_MHz": 5.97}, "U": {"Vzz_1e21_V_per_m2": null}, "Cd": {"Vzz_1e21_V_per_m2": 4.77, "asymmetry": 0.21}, "As1": {"Vzz_1e21_V_per_m2": -11.2, "asymmetry": 0.55, "Vzz_axis": "at 73° to its shortest bond (to Cd)", "isotope": "75As", "quadrupole_coupling_size_MHz": 84.0, "highest_NQR_line_MHz": 44.1}, "As2": {"Vzz_1e21_V_per_m2": 11.8, "asymmetry": 0.09, "Vzz_axis": "towards a neighbouring Cd", "isotope": "75As", "quadrupole_coupling_size_MHz": 88.8, "highest_NQR_line_MHz": 44.5}}}, "structure": {"cell": {"a": 15.759, "b": 4.32, "c": 7.776, "beta": 109.88}, "sites": [["Ba", "4i", 0.1308, 0, 0.5707], ["U", "2a", 0, 0, 0], ["Cd", "4i", 0.3245, 0, 0.008], ["As", "4i", 0.2021, 0, 0.2081], ["As", "4i", 0.491, 0, 0.2457]], "relaxed_in": "r²SCAN+rVV10", "starting_structure": "a calculated one from the Alexandria database"}, "ground_state": {"method": "r²SCAN+rVV10", "program": "dft", "energy_above_hull_meV_per_atom": 0, "magnetic_order": "antiferromagnetic"}, "notes_on_the_results": {"notes": ["In 10²¹ V/m², Vzz comes out as +20.6 (asymmetry 0.41) at U. That isn't given as a value, since the f shell may be partly filled, and this calculation can't be relied on for which of its orbitals are filled.", "By Löwdin's projections, As1's p orbital along the axis of Vzz holds 1.43 electrons, and the two across it 1.39 each on average; As2's p orbital along the axis of Vzz holds 1.29 electrons, and the two across it 1.32 each on average. These counts move charge from anions to cations, so they compare only between sites with like neighbours, and to about 0.03 electron. In our tests an imbalance of under 0.2 electron followed the gradient poorly.", "At Ba and Cd, a coarser mesh of k-points may change the gradient by up to a quarter, or by 0.04 × 10²¹ V/m² where it is small.", "The remaining notes are on the crystal's structure and ground state.", "The ground state's moments on uranium are the spins alone, without the orbital moments that spin–orbit coupling brings. The real moments on uranium, and their order, may be quite different, and in many such metals they vanish."]}, "run_times": {"this_property": ["r²SCAN+rVV10 single point with electric field gradients, 2 runs (18 atoms, spin-polarised): 7.0 min (216 k-points) and 8.8 min (384 k-points) on 16 vCPUs (Intel Xeon).", "r²SCAN+rVV10 single point (18 atoms, 216 k-points, spin-polarised): 2.5 min on 16 vCPUs (AMD EPYC).", "Together these used 4.9 vCPU-hours."]}}